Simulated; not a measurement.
{"formula": "YbAg3Al2", "space_group": "Cmmm", "property": "electric field gradients and quadrupole couplings", "method": {"name": "r²SCAN", "program": "dft", "known_error": "In our tests on 74 crystals, 83 quadrupole couplings of various elements lay typically 10% from the measured ones, and within 25% four times in five, though small ones can be far off."}, "notes": ["The gradients are for atoms at rest. Vzz is the tensor's principal value of largest size. A coupling is the size of eQVzz/h, for the isotope's tabulated quadrupole moment Q (Stone, IAEA, INDC(NDS)-0833, 2021). A site's number counts its element's sites in the structure's order.", "Spin–orbit coupling is left out, which can move the gradients at and beside Yb. In our tests it moved some heavy elements' by next to nothing, and Bi's in Bi₂Se₃ by over half.", "The remaining notes are on the crystal's structure and ground state.", "r²SCAN binds trivalent Yb too weakly, by about 0.6 eV for each Yb atom beyond its usual error, and divalent YbCl₂ by 0.4, in our tests against measurement. It also puts Yb's filled 4f levels too high, which narrows the gap of a compound of divalent Yb or closes it."], "caution": "Some of these results are doubtful; see the notes after them.", "structure": {"cell": {"a": 5.353, "b": 9.573, "c": 4.499}, "sites": [["Yb", "2a", 0, 0, 0], ["Ag", "2c", 0.5, 0, 0.5], ["Ag", "4i", 0, 0.3216, 0], ["Al", "4f", 0.25, 0.25, 0.5]], "relaxed_in": "r²SCAN", "starting_structure": "a guess, made by putting other elements into another crystal's structure, and relaxing or resizing it with learned potentials"}, "values": {"sites": {"Yb": {"Vzz_1e21_V_per_m2": null}, "Ag1": {"Vzz_1e21_V_per_m2": 6.81, "asymmetry": 0.35}, "Ag2": {"Vzz_1e21_V_per_m2": -4.91, "asymmetry": 0.47}, "Al": {"Vzz_1e21_V_per_m2": 0.77, "asymmetry": 0.87, "Vzz_axis": "at 83° to its shortest bond (to Al)", "isotope": "27Al", "quadrupole_coupling_size_MHz": 2.74, "highest_NQR_line_MHz": 0.74}}}, "ground_state": {"method": "r²SCAN", "program": "dft", "energy_above_hull_meV_per_atom": 0, "magnetic_order": "none"}, "notes_on_the_results": {"notes": ["In 10²¹ V/m², Vzz comes out as +9.2 (asymmetry 0.44) at Yb. That isn't given as a value, since the f shell may be partly filled, and this calculation can't be relied on for which of its orbitals are filled.", "By Löwdin's projections, Al's p orbital along the axis of Vzz holds 0.92 electrons, and the two across it 0.87 each on average. These counts move charge from anions to cations, so they compare only between sites with like neighbours, and to about 0.03 electron. In our tests an imbalance of under 0.2 electron followed the gradient poorly.", "At Ag1 and Ag2, a coarser mesh of k-points may change the gradient by up to a quarter, or by 0.04 × 10²¹ V/m² where it is small.", "Where the asymmetry is near 1, Vzz's sign and axis say little.", "The remaining notes are on the crystal's structure and ground state.", "Spin–orbit coupling takes the ground state's density of states at the Fermi level from 0.57 to 1.41 per eV per atom. So large a change may come from a sharp peak, and is then unreliable."]}, "run_times": {"this_property": ["r²SCAN single point with electric field gradients, 2 runs (6 atoms): 21 s (1,728 k-points) and 45 s (3,510 k-points) on 16 vCPUs (Intel Xeon).", "r²SCAN single point (6 atoms, 768 k-points): 53 s on 4 vCPUs (Intel Xeon).", "Together these used 21 vCPU-minutes."]}}